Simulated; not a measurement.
{"material": "amorphous Y₆₄Lu₃₆ oxide", "family": "amorphous high-κ oxides", "design": {"base": "Y", "second": "Lu", "second_percent": 36, "third": null, "third_percent": 0, "fourth": null, "fourth_percent": 0, "nitrogen": 0}, "nominal_atomic_percent": {"Lu": 14.4, "O": 60.0, "Y": 25.6}, "method": "The learned potential PET-MAD-S 1.6 cooled 6 melts of about 100 atoms (starting temperature 3800 to 4500 K) at 84 to 820 K/ps, with its pressure corrected to DFT's, to 45% of their starting temperature, and then to 300 K in a few ps. r²SCAN+rVV10 then relaxed each glass's atoms and volume at 0 K. Springs kept the hot anions from pairing. So fast a quench leaves more disorder than a real glass has, and the composition may really crystallise or unmix. VASP then calculated the cells in r²SCAN+rVV10 at one k-point, without spin. A cell counts as relaxed if no force is over 0.15 eV/Å. A learned potential proposes how the ions follow a strain or a field, and directions in which it slides are pinned. That can leave one cell's modulus a fifth too high. The moduli are Voigt's averages, an upper bound. Neighbours are counted within 1.32 times the cation's usual distance to its three nearest anions, and their means are over the cations. The mean bond length averages each kind of bond's median. The formation energy is from the elements' crystals and molecules, whose runs had their own cutoff and k-meshes, with no correction. The electrons' responses are plain r²SCAN's. The spectrum is of independent electrons on a finer mesh, with the empty bands raised by HSE06's shift. Tauc's line is fitted where α is 30,000 to 200,000 per cm, and no gap is given where it ends well below the cells' lowest transitions. The index is at 633 nm, from ε∞ in a finite field, with that spectrum's dispersion.", "check_against_measurements": {"summary": "Against measurements on dense films and bulk glasses of oxides and oxynitrides, this method's mean error, and its root-mean-square error in a change, were: density 1% low and 5% (45 cases); Young's modulus 18% low and 21% (29 cases); index 1% high and 3% (34 cases); dielectric constant κ 3% low and 37% (76 cases); Tauc gap 13% low and 23% (31 cases, and 1 with no value). Over amorphous materials of all sorts, they were 1% high and 2% for 50 bond lengths, and 1% high and 13% for 53 coordination numbers. No formation energy or thermal conductivity was compared.", "properties": {"density": {"bar": "met", "least_change_taken_as_resolved": "12%"}, "Young's modulus": {"bar": "missed, with an error in a change of 21% (23% among films), against a bar of 11% and 64% for predicting no change", "least_change_taken_as_resolved": "26%"}, "refractive index": {"bar": "missed, with an error in a change of 4.1% among films, against a bar of 3.5% and 19% for predicting no change", "least_change_taken_as_resolved": "7%"}, "dielectric constant κ": {"bar": "missed, with an error in a change of 37% (45% among films), against a bar of 15% and 90% for predicting no change", "least_change_taken_as_resolved": "57%"}, "Tauc gap": {"bar": "missed, with an error in a change of 23%, against a bar of 9% and 39% for predicting no change", "least_change_taken_as_resolved": "26%"}, "mean bond length": {"bar": "missed, with an error in a change of 2.7% among films, against a bar of 2% and 22% for predicting no change", "least_change_taken_as_resolved": "4%"}, "mean coordination number": {"bar": "missed, with an error in a change of 13% (15% among films), against a bar of 10% and 69% for predicting no change", "least_change_taken_as_resolved": "17%"}}}, "density_g_per_cm3": {"mean": 6.562, "standard_error": 0.041, "cells": 6}, "youngs_modulus_gpa": {"mean": 118.934, "standard_error": 6.327, "cells": 6}, "refractive_index": {"mean": 1.991, "standard_error": 0.001, "cells": 4}, "static_dielectric_constant": {"mean": 17.387, "standard_error": 0.178, "cells": 4}, "tauc_gap_ev": {"mean": 5.18, "standard_error": 0.098, "cells": 4}, "mean_coordination": {"mean": 5.996, "standard_error": 0.018, "cells": 6}, "mean_bond_length_angstrom": {"mean": 2.259, "standard_error": 0.002, "cells": 6}, "formation_energy_ev_per_atom": {"mean": -3.791, "standard_error": 0.009, "cells": 6}, "reuss_lower_bound_on_youngs_modulus_gpa": 99.348, "neighbours": {"Lu": {"O": {"number": 5.837, "median_distance_angstrom": 2.222}}, "O": {"Lu": {"number": 1.394, "median_distance_angstrom": 2.222}, "Y": {"number": 2.603, "median_distance_angstrom": 2.278}}, "Y": {"O": {"number": 6.084, "median_distance_angstrom": 2.278}}}, "spectrum": {"note": "Near and below the gap it includes the defect states that so fast a quench leaves.", "photon_energy_ev": [4.2, 4.7, 5.2, 5.7, 6.2, 6.7, 7.2, 7.7, 8.2], "epsilon_2": [0.0, 0.001, 0.101, 0.267, 0.849, 1.818, 2.942, 3.777, 4.416]}, "notes_on_the_results": {"remarks": ["2 of the 6 melts showed Bragg peaks at first, and ended amorphous only when cooled again, faster.", "HSE06's highest filled and lowest empty levels at Γ, which may be a defect's, lie 5.03, 4.74, 4.88, 4.73 eV apart in the cells. It puts the six levels on each side of the gap 1.14 eV further apart, on average, than r²SCAN does.", "Tauc's line is fitted to the cells' mean r²SCAN spectrum of independent electrons, raised by that much, where α is 30,000 to 200,000 cm⁻¹. α first reaches 10,000 cm⁻¹ at 5.20 eV and 100,000 cm⁻¹ at 6.20 eV.", "The cells' own indices are 1.995, 1.993, 1.988, 1.990, and those cells' mean density is 6.607 g/cm³."]}, "run_times": ["melt and quench on the learned potential PET-MAD-S 1.6 (with VASP's single points, to correct its pressure), 6 runs (100 atoms): 8,346 to 21,995 s each on 4 vCPUs (AMD EPYC).", "r²SCAN+rVV10 relaxation in VASP, 6 runs (100 atoms): 1,856 to 4,760 s each on 16 vCPUs (AMD EPYC).", "r²SCAN response to a field in VASP, 4 runs (100 atoms): 1,963 to 5,810 s each on 16 vCPUs (AMD EPYC, Intel Xeon).", "r²SCAN+rVV10 force constants in VASP, 4 runs (100 atoms): 876 to 1,815 s each on 16 vCPUs (AMD EPYC).", "r²SCAN+rVV10 elastic constants in VASP, 6 runs (100 atoms): 1,490 to 3,581 s each on 16 vCPUs (AMD EPYC, Intel Xeon).", "HSE06 levels in VASP, 4 runs (100 atoms): 759 to 1,000 s each on 16 vCPUs (AMD EPYC).", "r²SCAN optical spectrum in VASP, 4 runs (100 atoms): 1,526 to 1,884 s each on 16 vCPUs (AMD EPYC, Intel Xeon)."]}